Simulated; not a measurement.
{"material": "amorphous SiO₂/largely crystalline HfO₂ with an oxide layer of 50% Nb and 50% Ta", "family": "dipole layers between amorphous silica and largely crystalline hafnia", "design": {"dopant": "Nb", "codopant": "Ta", "share": 50}, "added_cations_1e14_per_cm2": {"Nb": 3.63, "Ta": 3.63}, "method": "Learned potentials made this structure. NEP89 quenched the two films, and PET-MAD relaxed them, and then, with every mass set to 25 u, melted the middle of the stack at 5000 K, held it at 3200 K for 4.5 ps, cooled it to 1400 K in 9 ps and then to 100 K, and relaxed it. r²SCAN at 500 eV (PAW, Γ point, dipole correction) then relaxed it for up to 12 steps, towards 0.12 eV/Å. Atoms tagged 0 stayed where the potentials put them, and those tagged 2 moved as one body. The undoped stacks' and crystalline oxides' values were calculated beforehand in the DFT code, with the same PAW files. A threshold shift is the vacuum step of a blank, which is the same stack with a layer of HfO₂, less this stack's.", "check_against_measurements": "This method missed its check: for six elements, differences between mean shifts were 0.32 V off, where 0.25 was allowed and predicting no change gives 0.44. That supports a large change's direction, and not its size. The other quantities are unchecked. No measured shift was compared for Nb.", "limits": "There is no silicon channel, gate metal or fixed charge, and the layer was put at the interface by hand. The potentials have no explicit long-range electrostatics. PET-MAD's energies favour large dipoles more than r²SCAN's do, so it probably exaggerates differences between layers. The slab's free faces can set its gap. The melt's height is fixed by an assumed volume for each oxide, which the added thickness mostly repeats.", "note": "This is one small glass. Its step scatters from glass to glass by 0.6 to 1.2 V, depending on the layer, so only the mean of many is a prediction. A state's shares are as the DFT code divides it among the atoms, and another division would give other shares.", "zero_of_the_shifts": "The blank only adds HfO₂ to HfO₂, which should shift nothing, yet its vacuum step lies 0.26 ± 0.05 V from that of the stack with no layer, for an unknown cause. So the zero of these shifts is unsure by about that much, and those from the blank were mostly more negative than the measured ones. This layer's mean shift is negative from the blank and positive from the stack with no layer, so the calculation doesn't show which way it moves a threshold.", "threshold_shift_of_all_cells_V": {"mean": -0.201, "standard_error": 0.067, "cells": 128, "mean_from_the_stack_with_no_layer": 0.063}, "r2SCAN": {"vacuum_step_hafnia_less_silica_eV": -1.893, "slab_gap_eV": 3.512, "highest_filled_state_shares": {"Si": 0.0, "O": 0.96, "Hf": 0.01, "Ta": 0.01, "Nb": 0.02}, "lowest_empty_state_shares": {"Si": 0.0, "O": 0.37, "Hf": 0.46, "Ta": 0.02, "Nb": 0.15}, "threshold_shift_V": 0.353, "largest_force_left_eV_per_angstrom": 0.093, "dopants": {"Nb": {"effective_coordination_number": 4.48, "oxygen_bond_angstrom": 1.907, "share_of_its_oxygens_on_Si": 0.2, "share_of_its_oxygens_on_Hf": 0.55}, "Ta": {"effective_coordination_number": 5.18, "oxygen_bond_angstrom": 1.943, "share_of_its_oxygens_on_Si": 0.0, "share_of_its_oxygens_on_Hf": 0.58}}, "Si_O_Si_bridges": 43, "oxygens_on_one_Si": 10, "O_O_bonds": 0}, "structure_from_the_learned_potentials": {"cell_angstrom": [10.5, 10.5, 30.0], "elements": "Si O Si O O O O Si Si Si O Si Si O O O O O Si O O O Si Si O O Si O O Si Si O Si O O O O O Si O O Si O O O O O Si Si O O O O Si Si O O O O O O Si Si O O O O Si O Si O O O Hf Hf O Hf Hf O Hf Hf O O O O O O O O O Hf Hf Hf O O O O O O O Hf Hf Hf Hf O O O O Hf O O O Hf O O Hf O O O O O Hf O O O O O Hf O O O O Hf O Hf Hf Hf Hf O O O O O Hf Ta Nb O O O O O Ta O O O O Nb O Nb O O O O O Ta O Nb O Ta O O O", "tags": "1111100100001101100111010101011000010011100001010010110000011100101110112221112112112111112221111212111212121111121222121121221211121111121112211111111111111111111111111111", "positions_angstrom": [[6.422, 7.028, 9.591], [4.394, 2.269, 19.174], [1.987, 4.256, 10.648], [3.796, 1.002, 12.464], [7.392, 0.398, 10.027], [4.228, 0.771, 6.014], [3.615, 0.023, 8.369], [10.098, 5.835, 10.002], [8.544, 1.323, 6.13], [1.654, 8.799, 6.635], [7.317, 7.693, 6.112], [6.32, 3.353, 6.166], [8.256, 7.267, 11.832], [9.058, 4.657, 9.671], [10.498, 6.438, 8.556], [7.01, 6.514, 11.026], [9.541, 7.075, 10.843], [3.289, 8.769, 6.465], [4.272, 9.977, 6.984], [6.562, 8.615, 9.674], [10.453, 0.49, 12.345], [7.581, 8.98, 20.605], [1.027, 1.058, 5.846], [5.833, 2.977, 9.235], [3.034, 5.487, 8.031], [4.73, 2.055, 10.022], [7.544, 6.204, 6.754], [7.963, 8.886, 11.874], [8.376, 9.32, 7.995], [6.872, 9.615, 10.885], [8.665, 3.415, 10.625], [3.107, 3.1, 7.14], [0.102, 6.146, 6.976], [7.594, 2.522, 5.582], [7.888, 10.376, 5.714], [9.868, 2.319, 10.558], [9.104, 5.886, 6.447], [1.35, 9.315, 8.176], [4.15, 2.306, 11.561], [9.835, 10.366, 9.797], [4.824, 6.946, 9.37], [2.081, 4.222, 7.676], [1.308, 1.248, 7.451], [0.946, 4.78, 6.668], [2.177, 1.953, 5.068], [2.688, 3.077, 11.488], [8.712, 1.345, 7.775], [4.525, 10.119, 12.95], [7.343, 9.203, 6.715], [6.665, 4.953, 6.174], [7.234, 2.967, 10.04], [1.139, 9.95, 5.587], [5.616, 9.96, 11.769], [4.035, 5.573, 9.288], [8.544, 0.18, 8.899], [5.803, 9.532, 7.106], [6.145, 2.661, 7.645], [0.892, 7.412, 6.326], [7.179, 6.339, 8.333], [8.523, 3.893, 12.184], [1.551, 3.748, 9.145], [0.124, 0.884, 10.77], [2.012, 0.276, 8.563], [4.918, 3.121, 5.33], [0.616, 5.05, 11.123], [10.025, 1.533, 5.486], [1.623, 0.788, 10.072], [4.01, 3.71, 19.645], [3.1, 5.428, 10.588], [3.613, 2.255, 5.84], [5.196, 4.46, 9.24], [5.304, 10.287, 14.38], [2.076, 9.652, 23.084], [9.082, 7.98, 24.214], [0.342, 5.544, 22.606], [0.47, 5.71, 18.16], [9.042, 2.628, 21.905], [5.445, 9.473, 16.171], [9.091, 4.554, 23.111], [2.147, 9.794, 16.503], [5.594, 8.568, 20.702], [7.332, 6.735, 24.342], [1.929, 1.17, 15.813], [9.155, 1.492, 20.225], [5.58, 1.588, 23.788], [9.328, 10.328, 18.394], [5.607, 10.428, 19.881], [9.17, 7.18, 15.879], [7.371, 5.236, 17.336], [8.752, 7.675, 18.399], [3.823, 0.253, 23.621], [7.324, 0.252, 23.632], [5.579, 7.989, 24.207], [3.52, 9.176, 20.619], [3.885, 1.245, 21.815], [0.577, 3.015, 17.437], [0.387, 3.623, 21.487], [3.834, 9.175, 24.924], [8.919, 9.729, 15.127], [9.082, 1.584, 23.804], [0.292, 0.349, 19.763], [10.101, 5.099, 13.563], [3.64, 0.435, 19.36], [3.842, 5.547, 22.604], [3.675, 6.399, 20.721], [2.081, 1.588, 23.786], [0.952, 6.671, 13.382], [2.071, 7.081, 22.407], [7.384, 4.379, 19.167], [1.826, 10.26, 18.572], [0.239, 8.956, 20.512], [0.055, 5.046, 15.542], [2.049, 2.531, 21.983], [5.592, 4.561, 23.101], [7.1, 10.217, 17.417], [0.321, 0.25, 23.631], [5.572, 7.08, 22.402], [3.832, 6.733, 24.345], [2.754, 4.517, 19.054], [0.328, 9.17, 24.932], [2.105, 6.723, 15.836], [7.491, 0.6, 19.263], [7.321, 9.173, 24.932], [7.062, 2.454, 18.852], [2.091, 4.558, 23.102], [0.332, 6.729, 24.351], [7.177, 1.224, 21.831], [7.347, 5.545, 22.604], [0.377, 6.312, 20.699], [3.691, 8.6, 15.786], [7.561, 6.084, 20.595], [5.581, 9.653, 23.072], [6.915, 3.277, 13.465], [3.847, 3.683, 21.332], [9.023, 7.556, 20.346], [1.964, 7.803, 20.496], [5.614, 2.585, 22.104], [2.078, 7.984, 24.212], [4.382, 5.704, 16.995], [9.256, 4.086, 19.595], [0.466, 1.039, 21.831], [9.085, 7.077, 22.406], [9.076, 9.648, 23.086], [0.657, 3.987, 19.119], [4.244, 4.997, 15.195], [7.542, 6.052, 15.678], [5.906, 6.206, 14.931], [7.72, 1.456, 13.535], [3.536, 8.828, 12.948], [0.693, 3.425, 13.76], [6.974, 8.085, 16.266], [8.691, 8.964, 16.985], [5.403, 7.643, 18.956], [5.266, 4.722, 19.416], [8.575, 6.6, 13.235], [9.931, 1.742, 15.193], [9.327, 0.605, 13.967], [5.488, 3.638, 14.843], [2.386, 7.679, 14.053], [2.776, 3.834, 15.628], [8.142, 4.527, 14.626], [5.362, 3.143, 12.243], [1.824, 1.955, 19.964], [3.586, 6.006, 13.814], [1.136, 2.883, 15.582], [4.121, 10.404, 17.478], [4.076, 6.356, 18.688], [7.27, 3.663, 21.457], [0.441, 6.656, 16.603], [2.53, 7.386, 18.604], [1.42, 9.147, 14.673], [0.35, 8.637, 16.98]]}, "structure_after_r2SCAN": {"cell_angstrom": [10.5, 10.5, 30.0], "elements": "Si O Si O O O O Si Si Si O Si Si O O O O O Si O O O Si Si O O Si O O Si Si O Si O O O O O Si O O Si O O O O O Si Si O O O O Si Si O O O O O O Si Si O O O O Si O Si O O O Hf Hf O Hf Hf O Hf Hf O O O O O O O O O Hf Hf Hf O O O O O O O Hf Hf Hf Hf O O O O Hf O O O Hf O O Hf O O O O O Hf O O O O O Hf O O O O Hf O Hf Hf Hf Hf O O O O O Hf Ta Nb O O O O O Ta O O O O Nb O Nb O O O O O Ta O Nb O Ta O O O", "tags": "1111100100001101100111010101011000010011100001010010110000011100101110112221112112112111112221111212111212121111121222121121221211121111121112211111111111111111111111111111", "positions_angstrom": [[6.363, 7.046, 9.542], [4.192, 2.606, 18.905], [1.926, 4.303, 10.612], [3.731, 1.091, 12.383], [7.371, 0.42, 9.99], [4.228, 0.771, 6.014], [3.615, 0.023, 8.369], [10.01, 5.832, 9.956], [8.544, 1.323, 6.13], [1.654, 8.799, 6.635], [7.317, 7.693, 6.112], [6.32, 3.353, 6.166], [8.104, 7.298, 11.802], [9.015, 4.642, 9.546], [10.498, 6.438, 8.556], [6.874, 6.535, 11.01], [9.405, 7.005, 10.86], [3.289, 8.769, 6.465], [4.272, 9.977, 6.984], [6.542, 8.627, 9.602], [10.444, 0.594, 12.3], [7.376, 9.331, 20.328], [1.027, 1.058, 5.846], [5.783, 3.003, 9.21], [3.034, 5.487, 8.031], [4.64, 2.098, 9.951], [7.544, 6.204, 6.754], [7.86, 8.916, 11.826], [8.376, 9.32, 7.995], [6.798, 9.643, 10.807], [8.62, 3.431, 10.535], [3.107, 3.1, 7.14], [0.102, 6.146, 6.976], [7.594, 2.522, 5.582], [7.888, 10.376, 5.714], [9.821, 2.341, 10.482], [9.104, 5.886, 6.447], [1.35, 9.315, 8.176], [4.056, 2.387, 11.476], [9.83, 10.366, 9.8], [4.77, 6.99, 9.314], [2.081, 4.222, 7.676], [1.308, 1.248, 7.451], [0.946, 4.78, 6.668], [2.177, 1.953, 5.068], [2.579, 3.111, 11.45], [8.712, 1.345, 7.775], [4.438, 10.192, 12.806], [7.343, 9.203, 6.715], [6.665, 4.953, 6.174], [7.171, 2.956, 10.041], [1.139, 9.95, 5.587], [5.502, 9.999, 11.614], [4.011, 5.599, 9.29], [8.544, 0.18, 8.899], [5.803, 9.532, 7.106], [6.145, 2.661, 7.645], [0.892, 7.412, 6.326], [7.179, 6.339, 8.333], [8.485, 3.996, 12.064], [1.513, 3.766, 9.125], [0.115, 0.93, 10.72], [2.012, 0.276, 8.563], [4.918, 3.121, 5.33], [0.538, 5.076, 11.069], [10.025, 1.533, 5.486], [1.616, 0.822, 10.054], [3.834, 4.061, 19.357], [3.053, 5.459, 10.575], [3.613, 2.255, 5.84], [5.193, 4.506, 9.239], [5.229, 10.378, 14.217], [1.888, 10.017, 22.784], [8.894, 8.346, 23.914], [0.155, 5.909, 22.306], [0.235, 5.938, 17.937], [8.84, 3.02, 21.551], [5.279, 9.618, 16.013], [8.903, 4.92, 22.812], [1.985, 9.921, 16.325], [5.389, 8.889, 20.405], [7.144, 7.101, 24.042], [1.734, 1.303, 15.623], [8.948, 1.773, 19.962], [5.392, 1.954, 23.488], [9.134, 10.592, 18.137], [5.414, 10.756, 19.606], [9.003, 7.449, 15.664], [7.325, 5.481, 17.038], [8.573, 7.896, 18.159], [3.635, 0.618, 23.321], [7.136, 0.618, 23.333], [5.391, 8.354, 23.908], [3.34, 9.507, 20.358], [3.686, 1.593, 21.514], [0.367, 3.216, 17.238], [0.215, 3.975, 21.24], [3.646, 9.54, 24.624], [8.82, 9.947, 14.956], [8.894, 1.95, 23.504], [0.09, 0.67, 19.477], [10.035, 5.191, 13.345], [3.472, 0.756, 19.082], [3.655, 5.913, 22.304], [3.505, 6.762, 20.412], [1.893, 1.954, 23.486], [0.812, 6.814, 13.172], [1.883, 7.447, 22.108], [7.216, 4.694, 18.864], [1.647, 10.534, 18.364], [0.04, 9.291, 20.252], [-0.162, 5.259, 15.323], [1.867, 2.881, 21.695], [5.405, 4.926, 22.801], [6.905, 10.445, 17.183], [0.134, 0.616, 23.331], [5.385, 7.446, 22.102], [3.644, 7.099, 24.045], [2.57, 4.868, 18.781], [0.14, 9.536, 24.633], [1.918, 6.891, 15.642], [7.298, 0.909, 18.991], [7.134, 9.539, 24.633], [6.865, 2.769, 18.591], [1.904, 4.924, 22.803], [0.145, 7.095, 24.051], [6.966, 1.573, 21.528], [7.159, 5.91, 22.304], [0.198, 6.666, 20.411], [3.535, 8.736, 15.614], [7.379, 6.426, 20.308], [5.393, 10.019, 22.772], [6.797, 3.368, 13.303], [3.659, 4.041, 21.039], [8.833, 7.928, 20.086], [1.765, 8.158, 20.187], [5.424, 2.936, 21.801], [1.89, 8.349, 23.913], [4.26, 5.946, 16.743], [9.053, 4.311, 19.452], [0.323, 1.357, 21.52], [8.897, 7.443, 22.106], [8.888, 10.013, 22.787], [0.467, 4.235, 18.892], [4.144, 5.106, 15.002], [7.474, 6.215, 15.313], [5.794, 6.326, 14.659], [7.579, 1.541, 13.269], [3.431, 8.922, 12.79], [0.682, 3.596, 13.597], [6.808, 8.275, 16.026], [8.484, 9.179, 16.758], [5.201, 8.003, 18.627], [5.102, 5.061, 19.137], [8.387, 6.688, 13.245], [9.738, 2.027, 14.975], [9.212, 0.804, 13.796], [5.359, 3.713, 14.697], [2.242, 7.809, 13.874], [2.659, 3.981, 15.537], [7.982, 4.554, 14.47], [5.226, 3.312, 12.102], [1.592, 2.352, 19.662], [3.422, 6.082, 13.64], [1.02, 3.03, 15.429], [3.925, 10.628, 17.247], [3.886, 6.689, 18.382], [7.064, 4.02, 21.182], [0.239, 6.869, 16.376], [2.34, 7.731, 18.287], [1.288, 9.283, 14.473], [0.186, 8.846, 16.791]]}, "run_times": ["melt and quench of 2 cells with the learned potential PET-MAD, 64 runs (172 atoms): 2,566 to 5,999 s each on 4 vCPUs (AMD EPYC, Intel Xeon).", "r²SCAN relaxation, 128 runs (172 atoms): 135 to 1,030 s each on 16 vCPUs (AMD EPYC, Intel Xeon).", "HSE06 single point, 4 runs (172 atoms): 442 to 1,088 s each on 16 vCPUs (AMD EPYC, Intel Xeon)."]}